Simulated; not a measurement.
{"molecule": "HfH(NMe2)", "what": "The cross section and rate for the ionisation of (dimethylamido)hydridohafnium by electrons, with its polarisability, in the gas", "formula": "C2H7HfN", "ligands": {"NMe2": "dimethylamido"}, "about": "Each species is calculated as one molecule in vacuum, in its lowest form found. Molecules are chosen to fill series, and some have never been made.", "series": ["The ions of MH(NMe2), in the gas", "The ions of Hf(NMe2)X, in the gas", "The ions of HfHX, in the gas", "The ions of HfH₂₋ₙ(NMe2)ₙ, in the gas", "The ions of HfH(NMe2)ₙ, in the gas"], "method": {"structure": "The lowest form found of the neutral, a singlet, from starts that the learned potential OrbMol-v2 proposed. It was relaxed in ωB97X-D3(BJ), in PySCF.", "cross_section": "The binary-encounter-Bethe (BEB) model of Kim and Rudd (Phys. Rev. A 50, 3954), a formula with no fitted constant, on the binding and kinetic energies of Hartree–Fock orbitals from PySCF 2.15.1. Those are in def2-TZVP. The level with the largest share (100%) of the orbital that ωB97X-D3(BJ)'s ion lacks is moved to ωB97M-V's vertical ionisation energy, as is any that lies above that, and the others keep Hartree–Fock's energies, which are often too deep. The rates depend strongly on those levels, so they're rougher than the peak. It's the total over all the ions that a collision gives, but leaves out excitation followed by autoionisation. Orbitals of like energies are listed together. Atoms beyond Ne have that basis uncontracted, and SBKJC core potentials, after Huo and Kim (Chem. Phys. Lett. 319, 576). Ionisation from those cores is left out.", "on_G₀W₀'s_levels": "The same sum, on ωB97X-D3(BJ)'s orbitals in that basis, with their binding energies from PySCF's G₀W₀ (density-fitted, by analytic continuation), and with no level moved. Each estimates a band of the photoelectron spectrum, without spin–orbit coupling, though beyond about 20 eV a real band often breaks up into satellites. Levels that DFT puts deeper than 40 eV only keep DFT's energies, and are marked so. A level's make-up is Löwdin's, in the free atoms' orbitals.", "dipole_and_polarisability": "ωB97M-V without its VV10 term, in PySCF, with all electrons in x2c-TZVPPall and diffuse functions. The polarisability is the electronic part alone, from the dipole in small static fields."}, "checks_against_measurements": ["On 1 measured peak cross section of a transition metal's compound, BEB on Hartree–Fock's levels is off by 0.30 Å² (2.0%), but that is too few to judge. BEB on G₀W₀'s levels is off by 9.7%.", "The rates, and the cross sections away from the peak, aren't checked.", "On 23 measured first photoelectron bands of transition metals' compounds (mostly closed shells), G₀W₀ is off by a mean of 0.25 eV (2.6%) and at most 0.7 eV, which passes the limit of 5% that was set beforehand. Their deeper levels aren't checked.", "On 16 measured polarisabilities (of hydrides, halides, three metallocenes and OsO4), ωB97M-V is off by a mean of 0.31 Å³ (3.6%), which passes the limit of 6% that was set beforehand, as do its trends. It had no case like this one, so this counts as unchecked."], "vertical_ionisation_energy_eV": {"ωB97M-V": 6.57, "PBE0-D3(BJ)": 6.42, "r²SCAN-D4": 6.46, "B2GP-PLYP-D3(BJ)": 6.43, "CCSD(T)": 6.65}, "Hartree–Fock_orbitals_[binding_eV,kinetic_eV,electrons]": [[6.3, 17.4, 2, "moved to the ionisation energy"], [9.9, 38.8, 2], [11.1, 17.9, 2], [12.9, 40.1, 2], [14.4, 33.5, 2], [15.1, 27.6, 2], [16.7, 34.0, 2], [17.2, 26.2, 2], [17.5, 28.9, 2], [22.8, 40.3, 2], [26.3, 36.9, 2], [32.3, 47.4, 2], [45.0, 43.5, 6], [81.7, 33.2, 2], [306.4, 436.0, 4], [422.9, 601.9, 2]], "BEB_cross_section_Å²": {"8 eV": 0.754, "10 eV": 1.74, "12 eV": 2.86, "15 eV": 4.57, "20 eV": 7.39, "30 eV": 11.0, "50 eV": 13.5, "70 eV": 13.8, "100 eV": 13.0, "200 eV": 10.1, "500 eV": 5.8, "1000 eV": 3.49}, "its_peak": {"eV": 64, "Å²": 13.8}, "BEB_rate_coefficient_for_Maxwellian_electrons_m³_per_s": {"kT = 2 eV": {"value": 2e-15, "with_the_methods'_highest_and_lowest_ionisation_energies": [1.9e-15, 2.2e-15]}, "kT = 3 eV": {"value": 8.6e-15, "with_the_methods'_highest_and_lowest_ionisation_energies": [8.3e-15, 9.2e-15]}, "kT = 5 eV": {"value": 3.4e-14, "with_the_methods'_highest_and_lowest_ionisation_energies": [3.4e-14, 3.6e-14]}, "kT = 10 eV": {"value": 1.3e-13, "with_the_methods'_highest_and_lowest_ionisation_energies": [1.3e-13, 1.3e-13]}}, "on_G₀W₀'s_levels": {"G₀W₀_levels_[binding_eV,kinetic_eV,electrons,make-up]": [[6.3, 19.0, 2, "51% Hf 6s, 42% Hf 5d"], [9.1, 39.7, 2, "63% N 2p"], [10.3, 18.7, 2, "60% H 1s"], [11.9, 41.1, 2, "41% N 2p, 21% C 2p"], [13.6, 33.9, 2, "52% C 2p, 33% H 1s"], [14.3, 28.2, 2, "59% C 2p, 38% H 1s"], [15.5, 35.2, 2, "47% C 2p, 29% N 2p"], [16.0, 27.8, 4, "50% C 2p, 24% H 1s"], [20.3, 41.3, 2, "32% H 1s, 22% C 2s"], [23.3, 38.1, 2, "47% C 2s, 31% H 1s"], [27.6, 48.0, 2, "41% N 2s, 27% C 2s"], [40.9, 43.4, 6, "98% Hf 5p", "DFT's"], [73.3, 33.7, 2, "98% Hf 5s", "DFT's"], [280.4, 435.5, 4, "99% C 1s", "DFT's"], [392.0, 601.4, 2, "100% N 1s", "DFT's"]], "BEB_cross_section_Å²": {"8 eV": 0.911, "10 eV": 2.03, "12 eV": 3.36, "15 eV": 5.37, "20 eV": 8.59, "30 eV": 12.6, "50 eV": 15.2, "70 eV": 15.4, "100 eV": 14.5, "200 eV": 11.1, "500 eV": 6.35, "1000 eV": 3.82}, "its_peak": {"eV": 62, "Å²": 15.4}, "BEB_rate_coefficient_for_Maxwellian_electrons_m³_per_s": {"kT = 2 eV": 2.4e-15, "kT = 3 eV": 1e-14, "kT = 5 eV": 4e-14, "kT = 10 eV": 1.5e-13}, "agreement": "Its first level, at 6.34 eV, is 3% below ωB97M-V's vertical ionisation energy without its spin–orbit shift. Its peak is 12% above that on Hartree–Fock's levels, and its rate at kT = 3 eV is 18% above theirs."}, "in_ωB97M-V": {"dipole_moment_D": 2.42, "mean_polarisability_Å³": 16.7}, "atoms_in_ωB97X-D3(BJ)_Å": "Hf 0.000 0.000 0.000; H 0.677 1.542 0.789; C -0.395 0.429 -3.125; N -0.451 -0.342 -1.904; C -0.958 -1.694 -2.084; H -1.391 0.537 -3.576; H -0.008 1.430 -2.916; H 0.263 -0.043 -3.866; H -1.985 -1.695 -2.470; H -0.979 -2.234 -1.122; H -0.325 -2.280 -2.762", "run_times": ["ωB97X-D3(BJ) relaxations of a neutral species, with its vibrations, and its single points in four functionals and with spin–orbit coupling, and its ions at that structure, its Hartree–Fock orbitals and its dipole in small fields, in PySCF (11 atoms): 1,746 s on 4 vCPUs (AMD EPYC).", "a repeat of a neutral's Hartree–Fock orbitals, in PySCF (11 atoms): 13 s on 16 vCPUs (AMD EPYC).", "ωB97X-D3(BJ) single points of a neutral and its cation, with the neutral's Hartree–Fock orbitals and G0W0 levels, in PySCF (11 atoms): 85 s on 4 vCPUs (AMD EPYC)."]}